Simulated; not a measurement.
{"material": "amorphous Mg₀.₅Ta₀.₅O₁.₂₇N₀.₃₂ on 4H-SiC", "family": "amorphous insulators on GaN and silicon carbide", "design": {"channel": "4H-SiC", "host": "Mg", "guest": "Ta", "share": 0.5, "nitrogen": 0.2}, "what": "one cell of amorphous Mg₀.₅Ta₀.₅O₁.₂₇N₀.₃₂", "formula": "Mg21Ta21N13O54", "method": "Quenched from the melt with the learned potential PET-MAD, which also gave the vibrations, and relaxed with its cell in r²SCAN (our DFT code). The gap with vibrations is from one snapshot, so its difference from the gap at rest is noisy. A gap is at Γ. It passes over one filled level for every 20 anions, and up to as many empty ones that are spread over fewer than ten atoms. The optical permittivity is from r²SCAN in VASP.", "check_against_measurements": {"summary": "Barriers for holes were compared with 18 photoemission values from three groups, mostly of simple oxides on GaN. A change of insulator within one group's values was 0.63 eV off, against 1.03 eV for predicting no change, but among the metal oxides alone it was hardly better than predicting no change. Barriers for electrons failed the same check (1.6 eV off, no better than no change), and oxynitrides, the interface's own dipole and the other properties are unchecked.", "properties": {"barrier for holes": {"bar": "missed, with an error in a change of 0.63 eV, where 0.5 was allowed and predicting no change gives 1.03", "least_change_taken_as_resolved": "0.65 eV"}}, "failed": {"barrier for electrons": "an error in a change of 1.63 eV, against a bar of 0.50 and 1.60 for predicting no change"}}, "known_limit": "Against 12 measured cases on GaN and SiC, ten of this method's conduction edges were within about 0.8 eV, as often high as low. MgO's was about 3 eV too low, and that of an oxide of Al and Ti 1.5 eV too high. So a change in the barrier for electrons between insulators was no better than predicting none.", "caveats": ["By our own rule, a cell is partly crystallised if its cations' strongest Bragg peak is over half a perfect crystal's. Glassy ones have 0.15 to 0.4 of it, and some lie between.", "The hybrid's gaps of these glasses can miss those of real films by about 2 eV either way. Silica's is 9.9 eV against a measured 8.9 (Afanas'ev and Stesmans, 2000), and MgO's barriers on GaN are 2.3 eV for holes and 0.1 for electrons, against a measured 1.2 and 2.8 (Supardan and colleagues, 2019)."], "quench_ps": 14.1, "partly_crystallised": false, "density_g_cm3": 6.429, "optical_permittivity_zz": 3.988, "gap_ev": {"r2scan": 3.592, "hse06": 4.463, "dielectric_dependent_pbe0": 5.228, "dielectric_dependent_pbe0_with_vibrations": 4.918}, "cations": {"Mg": {"anions_around": 5.0, "median_bond_angstrom": 2.073}, "Ta": {"anions_around": 5.571, "median_bond_angstrom": 1.978}}, "largest_force_left_ev_angstrom": 0.05, "structure_from_learned_potential": {"lattice_angstrom": [[11.301, 0.0, 0.0], [0.0, 11.301, 0.0], [0.0, 0.0, 11.301]], "sites_fractional": [["Mg", 0.7747, 0.5772, 0.3017], ["N", 0.0514, 0.3089, 0.4462], ["N", 0.6102, 0.1617, 0.6559], ["Mg", 0.6449, 0.8014, 0.4765], ["O", 0.7072, 0.5085, 0.9437], ["N", 0.2205, 0.7562, 0.9506], ["O", 0.8207, 0.6502, 0.1417], ["O", 0.6735, 0.1568, 0.0548], ["O", 0.2598, 0.7075, 0.5766], ["O", 0.2078, 0.0044, 0.0274], ["Ta", 0.097, 0.2948, 0.8675], ["O", 0.3701, 0.0519, 0.2601], ["O", 0.0282, 0.5447, 0.0835], ["N", 0.155, 0.1311, 0.5795], ["O", 0.8289, 0.9289, 0.7733], ["Mg", 0.9003, 0.9113, 0.6047], ["Ta", 0.2231, 0.8505, 0.0846], ["O", 0.5286, 0.7578, 0.6204], ["Mg", 0.0683, 0.1169, 0.0968], ["Ta", 0.1436, 0.4215, 0.1151], ["O", 0.1439, 0.6873, 0.3693], ["Mg", 0.0975, 0.7662, 0.8058], ["Mg", 0.5176, 0.9978, 0.6504], ["Ta", 0.8002, 0.7926, 0.8563], ["Ta", 0.2608, 0.622, 0.2685], ["O", 0.2291, 0.1994, 0.8725], ["O", 0.6734, 0.718, 0.3145], ["O", 0.3581, 0.3051, 0.6345], ["Ta", 0.2639, 0.1775, 0.2759], ["Ta", 0.4113, 0.6894, 0.5193], ["O", 0.604, 0.0065, 0.8237], ["O", 0.2763, 0.5629, 0.0997], ["O", 0.0027, 0.1624, 0.9365], ["Mg", 0.6235, 0.2898, 0.1866], ["Mg", 0.9776, 0.7119, 0.0917], ["O", 0.5117, 0.3803, 0.0746], ["Ta", 0.5554, 0.525, 0.0041], ["O", 0.1202, 0.0895, 0.264], ["N", 0.4625, 0.8187, 0.4029], ["O", 0.8795, 0.0825, 0.6033], ["Ta", 0.0636, 0.4769, 0.4086], ["Mg", 0.8599, 0.4959, 0.0389], ["O", 0.0272, 0.3022, 0.1262], ["O", 0.2065, 0.9018, 0.4506], ["Mg", 0.3647, 0.2815, 0.9863], ["Mg", 0.5651, 0.5974, 0.7153], ["Ta", 0.4973, 0.9763, 0.355], ["Ta", 0.7146, 0.3925, 0.4551], ["O", 0.7951, 0.3471, 0.114], ["Mg", 0.4125, 0.4268, 0.4546], ["N", 0.439, 0.5719, 0.8836], ["O", 0.1742, 0.6034, 0.7853], ["Ta", 0.2077, 0.29, 0.56], ["Ta", 0.5317, 0.3051, 0.6715], ["Mg", 0.4952, 0.7202, 0.2576], ["O", 0.9849, 0.757, 0.668], ["Mg", 0.7579, 0.0848, 0.7325], ["O", 0.1862, 0.4673, 0.54], ["O", 0.6035, 0.1283, 0.2954], ["O", 0.1513, 0.8836, 0.6683], ["O", 0.4546, 0.5413, 0.5848], ["O", 0.0038, 0.6067, 0.5202], ["N", 0.7476, 0.5547, 0.5011], ["O", 0.3292, 0.7725, 0.1923], ["O", 0.8854, 0.1256, 0.1356], ["N", 0.5649, 0.3328, 0.4935], ["O", 0.7899, 0.7907, 0.5577], ["N", 0.176, 0.4679, 0.2814], ["O", 0.4378, 0.1078, 0.9854], ["O", 0.9175, 0.4731, 0.3244], ["O", 0.8325, 0.3352, 0.6117], ["Ta", 0.2554, 0.9987, 0.5867], ["N", 0.1966, 0.4176, 0.943], ["O", 0.4014, 0.0376, 0.4987], ["Ta", 0.2718, 0.5853, 0.9192], ["Ta", 0.845, 0.639, 0.6088], ["O", 0.3008, 0.2827, 0.408], ["O", 0.7319, 0.6787, 0.7546], ["O", 0.6221, 0.9782, 0.4777], ["Ta", 0.918, 0.2261, 0.5268], ["O", 0.0809, 0.8317, 0.1684], ["O", 0.948, 0.7529, 0.9207], ["O", 0.4913, 0.2779, 0.8474], ["O", 0.989, 0.8703, 0.4551], ["O", 0.7029, 0.8149, 0.9852], ["O", 0.6765, 0.4271, 0.2963], ["O", 0.355, 0.0003, 0.7266], ["Mg", 0.0762, 0.5145, 0.6778], ["Mg", 0.0812, 0.9304, 0.3241], ["O", 0.565, 0.6492, 0.1136], ["N", 0.8077, 0.2368, 0.4023], ["Ta", 0.5786, 0.1425, 0.909], ["N", 0.3952, 0.5894, 0.3581], ["Mg", 0.6454, 0.1515, 0.4668], ["O", 0.9086, 0.5306, 0.7246], ["Mg", 0.9012, 0.3017, 0.254], ["Mg", 0.3061, 0.0473, 0.8859], ["Ta", 0.8484, 0.2282, 0.0044], ["Mg", 0.7258, 0.0492, 0.1915], ["N", 0.2639, 0.2706, 0.1424], ["O", 0.8231, 0.8975, 0.1926], ["O", 0.7568, 0.2087, 0.8588], ["O", 0.5829, 0.901, 0.2076], ["Mg", 0.797, 0.4086, 0.7832], ["O", 0.0944, 0.3351, 0.7062], ["O", 0.9248, 0.3677, 0.9138], ["Ta", 0.102, 0.7732, 0.5309], ["Ta", 0.711, 0.7882, 0.1613], ["O", 0.633, 0.4296, 0.7211]]}, "structure_after_r2scan": {"lattice_angstrom": [[10.949, -0.002, -0.021], [-0.002, 11.275, -0.282], [-0.021, -0.282, 11.214]], "sites_fractional": [["Mg", 0.7517, 0.5625, 0.3439], ["N", 0.0439, 0.3301, 0.4327], ["N", 0.5846, 0.1423, 0.7051], ["Mg", 0.658, 0.8186, 0.484], ["O", 0.7139, 0.4933, 0.9511], ["N", 0.2141, 0.7396, 0.9715], ["O", 0.8442, 0.6594, 0.1375], ["O", 0.6618, 0.1576, 0.0447], ["O", 0.2616, 0.7325, 0.5844], ["O", 0.1916, 0.991, 0.9967], ["Ta", 0.0905, 0.2905, 0.8493], ["O", 0.3515, 0.0045, 0.206], ["O", 0.0486, 0.5367, 0.0771], ["N", 0.1343, 0.1513, 0.5368], ["O", 0.872, 0.9572, 0.7963], ["Mg", 0.932, 0.9247, 0.6294], ["Ta", 0.2322, 0.8627, 0.0925], ["O", 0.5305, 0.7768, 0.6233], ["Mg", 0.0695, 0.1077, 0.0795], ["Ta", 0.1522, 0.4003, 0.1146], ["O", 0.1426, 0.6721, 0.367], ["Mg", 0.0836, 0.7416, 0.828], ["Mg", 0.5289, 0.9638, 0.6596], ["Ta", 0.7849, 0.8416, 0.8717], ["Ta", 0.2728, 0.6164, 0.2587], ["O", 0.2177, 0.1821, 0.8344], ["O", 0.6849, 0.7203, 0.3315], ["O", 0.3425, 0.3017, 0.6483], ["Ta", 0.2694, 0.1484, 0.2663], ["Ta", 0.4135, 0.6979, 0.5195], ["O", 0.6402, 0.9702, 0.8305], ["O", 0.3021, 0.5413, 0.0969], ["O", 0.0025, 0.1647, 0.9261], ["Mg", 0.6246, 0.2952, 0.2017], ["Mg", 0.0058, 0.7059, 0.0718], ["O", 0.5216, 0.3974, 0.1043], ["Ta", 0.5595, 0.5219, 0.0123], ["O", 0.1116, 0.0846, 0.2553], ["N", 0.4553, 0.8268, 0.4064], ["O", 0.8831, 0.0873, 0.5962], ["Ta", 0.0616, 0.4952, 0.3971], ["Mg", 0.8693, 0.4914, 0.0592], ["O", 0.0201, 0.2948, 0.133], ["O", 0.1893, 0.8994, 0.423], ["Mg", 0.3427, 0.252, 0.9624], ["Mg", 0.5636, 0.6006, 0.7228], ["Ta", 0.4887, 0.9738, 0.3402], ["Ta", 0.7112, 0.3868, 0.5191], ["O", 0.7918, 0.3422, 0.1343], ["Mg", 0.4668, 0.4329, 0.4206], ["N", 0.4452, 0.5674, 0.8812], ["O", 0.1726, 0.5888, 0.7896], ["Ta", 0.217, 0.3074, 0.5291], ["Ta", 0.5147, 0.2953, 0.6891], ["Mg", 0.5053, 0.7259, 0.2549], ["O", 0.0038, 0.757, 0.6744], ["Mg", 0.7718, 0.088, 0.7327], ["O", 0.1876, 0.4776, 0.5376], ["O", 0.5985, 0.1239, 0.2821], ["O", 0.1193, 0.9276, 0.6368], ["O", 0.4666, 0.549, 0.5738], ["O", 0.9937, 0.6115, 0.5221], ["N", 0.7443, 0.5615, 0.5321], ["O", 0.337, 0.7617, 0.1878], ["O", 0.8812, 0.1005, 0.1074], ["N", 0.5624, 0.2968, 0.5193], ["O", 0.7875, 0.8165, 0.5986], ["N", 0.1855, 0.4626, 0.2751], ["O", 0.4238, 0.0799, 0.9356], ["O", 0.9128, 0.491, 0.3111], ["O", 0.838, 0.3331, 0.6412], ["Ta", 0.2363, 0.0129, 0.5468], ["N", 0.2062, 0.3962, 0.937], ["O", 0.3613, 0.0719, 0.4244], ["Ta", 0.2748, 0.5714, 0.9231], ["Ta", 0.8408, 0.6593, 0.6382], ["O", 0.313, 0.2904, 0.3893], ["O", 0.721, 0.7032, 0.7833], ["O", 0.6052, 0.9902, 0.4819], ["Ta", 0.9425, 0.2341, 0.5432], ["O", 0.0854, 0.8364, 0.1692], ["O", 0.9325, 0.7681, 0.9239], ["O", 0.497, 0.2885, 0.8715], ["O", 0.968, 0.8557, 0.4537], ["O", 0.7294, 0.8711, 0.0302], ["O", 0.6427, 0.423, 0.3491], ["O", 0.351, 0.9955, 0.6757], ["Mg", 0.0681, 0.5141, 0.6716], ["Mg", 0.0204, 0.9333, 0.3087], ["O", 0.5909, 0.6556, 0.1142], ["N", 0.8116, 0.2554, 0.4259], ["Ta", 0.5772, 0.1291, 0.8914], ["N", 0.4089, 0.5949, 0.3527], ["Mg", 0.6581, 0.1484, 0.4459], ["O", 0.9052, 0.5482, 0.7445], ["Mg", 0.9064, 0.3118, 0.2771], ["Mg", 0.2793, 0.0241, 0.842], ["Ta", 0.8462, 0.2275, 0.0088], ["Mg", 0.7135, 0.0338, 0.159], ["N", 0.2639, 0.2436, 0.1339], ["O", 0.8404, 0.9071, 0.2454], ["O", 0.7593, 0.2131, 0.8589], ["O", 0.5881, 0.8917, 0.2131], ["Mg", 0.7977, 0.4169, 0.8031], ["O", 0.071, 0.3321, 0.6867], ["O", 0.9296, 0.3694, 0.9223], ["Ta", 0.0961, 0.7736, 0.5186], ["Ta", 0.7424, 0.7869, 0.1835], ["O", 0.6353, 0.4249, 0.7083]]}, "run_times": ["r²SCAN and HSE06 on the channel's crystal in our DFT code (8 atoms): 8 s on 16 vCPUs (Intel Xeon).", "melt, quench and vibrations of the glass with PET-MAD, 6 runs (109 atoms): 1,885 to 2,444 s each on 4 vCPUs (AMD EPYC).", "r²SCAN relaxation of the glass in our DFT code, 6 runs (109 atoms): 265 to 553 s each on 16 vCPUs (Intel Xeon).", "levels of the glass in our DFT code, once with HSE06 and twice with dielectric-dependent PBE0, 6 runs (109 atoms): 301 to 1,048 s each on 16 vCPUs (Intel Xeon).", "melt and quench of the insulator on the channel with PET-MAD, 10 runs (283 atoms): 1,303 to 3,992 s each on 16 vCPUs (AMD EPYC).", "r²SCAN relaxation of the stack in our DFT code, 10 runs (379 atoms): 223 to 575 s each on 16 vCPUs (Intel Xeon)."]}